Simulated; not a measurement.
{"conductor": "Ru2Al3 (Os2Al3 type)", "grain_boundary": "asymmetric 82° boundary (2 -1 -3)/(-3 1 -16)", "series": ["Asymmetric high-angle grain boundaries in Ru2Al3 (Os2Al3 type)"], "method_of_the_energies": "Plane-wave PAW DFT in our DFT code, at 0 K, without vibrations or spin–orbit coupling. The periodic cell has 250 atoms, and two boundaries about 17 Å apart, which an inversion makes alike. r²SCAN relaxed its atoms (to 0.015 eV/Å, on a coarser mesh, and without the program's test for saddles) and its third vector. The energies are single points on a mesh of 20 k-points in the whole zone, in a single layer along the normal, with a Gaussian smearing of 0.15 eV extrapolated to none, and with the search for lower electronic states on. Those in PBEsol and RPBE are on r²SCAN's structures, scaled evenly to each method's own bulk volume. The plane waves fade out smoothly around 450 eV in r²SCAN, 450 eV in PBEsol and 450 eV in RPBE. The boundary's energy is the excess over the perfect crystal, strained as each grain is, on the same k-points in the plane, so that much of their error cancels.", "method_of_the_resistance": "Landauer transmission at zero bias between two semi-infinite perfect crystals, from plane-wave PAW DFT in our DFT code, in r²SCAN, PBEsol and LAK (the meta-GGA of Lebeda, Aschebrock and Kümmel), all on one structure. The junction's potential comes from a slab of 354 atoms, with about 15 Å or more of each crystal, k-points that span 38 Å or more, a Gaussian smearing of 0.1 eV and no search for lower electronic states. Each crystal's potential comes from a bulk run of its own. The plane waves fade out smoothly around 450 eV in r²SCAN, 360 eV in PBEsol and 570 eV in LAK. The conductance per area, G, is averaged over the electrons' energies at 300 K, with the atoms at rest, and is summed over 52 inequivalent k-points in r²SCAN, on a fixed mesh of 10×10. With G₁ and G₂ the perfect crystals' ballistic conductances, the specific resistance is 1/G − (1/G₁ + 1/G₂)/2, a formula that takes the arriving electrons' directions to be randomised. 1 fΩ m² is 10⁻¹⁵ Ω m². The junction is one boundary of the periodic cell, cut midway to the next on each side, and not relaxed again. The program's second, refined self-consistent run was left out.", "structure_found_by": "Learned potentials only proposed the structures. 4 independent searches, and one more from their best, made 20,165 trials on the learned NEP89 and PET-MAD-XS, many with annealing, that varied the grains' slide and the boundary's number of atoms, and exchanged unlike atoms, at the crystal's own composition. The learned PET-MAD ranked the best, and another learned potential annealed the lowest again. r²SCAN relaxed 17 candidates, and this is the lowest that ended soundly, as the relaxation's mesh ranked them. No larger repeat was tried, and the search kept the boundary to a layer about 10 Å thick.", "tests": "These tests began from our usual meshes, which have a single layer of k-points along the normal. We tested one randomly drawn high-angle boundary in each of nine conductors, in r²SCAN. Grains about 1.7 times as thick changed the energy by at most 3%. Outside MoSi2, they changed the resistance by 4% in Cu and by under 2% in the rest. In six, 18 Å of each crystal in place of 11, and a finer sum over k-points, each changed the resistance by under 1%. MoSi2's changed by 7% with a longer slab and by 2% with a finer sum. Searches twice as long, from other seeds, changed the energy by at most 1.9% for eight boundaries in elemental metals and eight in compounds, but two of their resistances by 5 and 9%. For one boundary each in CoAl, RhAl, IrAl, NiSi and NiSi2, 22 Å of each crystal in place of 15 changed the resistance by at most 0.4%, though a crystal's potential had strayed by up to 0.5 eV. On 15 ordered grain boundaries in 11 conductors, 25 Å of each crystal in the slab changed the resistance by at most 0.5%. As a second code, SIESTA with TBtrans repeated 21 of our smaller general boundaries and faults in PBEsol, on the same structures and by the same formula. Of those, 9 had guests, and all were drawn at random. Our DFT code's whole resistance differed from SIESTA's by a median 0.9%, and by at most 19%.", "lab_check": "We found no usable measurement of the resistance of a boundary or fault in such a compound. On elemental metals' clean boundaries this method missed its lab check, as in earlier studies, since real polycrystals resisted up to several times as much. These energies haven't been compared with measurements.", "geometry": {"chosen": "At random, from the boundaries with unlike planes on the two sides that fit a small periodic cell, are turned by over 15° and lie over 10° from a symmetric one. It stands for a general boundary, but isn't a draw from a real film's.", "lower grain": {"plane": "(2 -1 -3)", "along_x": "[-3 -3 -1]"}, "upper grain": {"plane": "(-3 1 -16)", "along_x": "[-1 -3 0]"}, "disorientation_deg": 82, "that_smallest_equivalent_rotation's_axis_from_the_boundary's_normal_deg": 68, "largest_strain_of_either_grain_in_the_plane_percent": 0.4, "r²SCAN_lattice_constants_A": [3.077, 3.077, 14.286]}, "doubts": ["Some of these results are doubtful; see the notes after them."], "energy_J_m2": {"r²SCAN": 1.72, "PBEsol": 1.64, "RPBE": 1.46}, "resistance": {"r²SCAN": {"specific_resistance_fOhm_m2": 3.7, "conductance_per_fOhm_m2": 0.168, "perfect_crystal's_ballistic_conductance_per_fOhm_m2": {"lower grain": 0.495, "upper grain": 0.402}, "percent_of_channels_reflected": {"lower grain": 66.1, "upper grain": 58.2}, "percent_that_must_reflect_for_want_of_a_channel_at_the_same_wavevector_of_this_cell": {"lower grain": 20.0, "upper grain": 1.0}, "change_in_the_resistance_on_every_other_k_point_percent": 3.7}, "PBEsol": {"specific_resistance_fOhm_m2": 3.59, "conductance_per_fOhm_m2": 0.1718, "perfect_crystal's_ballistic_conductance_per_fOhm_m2": {"lower grain": 0.498, "upper grain": 0.408}, "percent_of_channels_reflected": {"lower grain": 65.5, "upper grain": 57.9}, "percent_that_must_reflect_for_want_of_a_channel_at_the_same_wavevector_of_this_cell": {"lower grain": 19.0, "upper grain": 1.0}, "change_in_the_resistance_on_every_other_k_point_percent": 1.6}, "LAK": {"specific_resistance_fOhm_m2": 3.79, "conductance_per_fOhm_m2": 0.1654, "perfect_crystal's_ballistic_conductance_per_fOhm_m2": {"lower grain": 0.495, "upper grain": 0.402}, "percent_of_channels_reflected": {"lower grain": 66.6, "upper grain": 58.9}, "percent_that_must_reflect_for_want_of_a_channel_at_the_same_wavevector_of_this_cell": {"lower grain": 19.0, "upper grain": 0.0}, "change_in_the_resistance_on_every_other_k_point_percent": 3.1}}, "its_range_across_methods_as_percent_of_their_mean": 5.4, "resistivity_that_one_such_boundary_across_a_line_every_10_nm_would_add_uOhm_cm": {"r²SCAN": 37.0, "PBEsol": 35.9, "LAK": 37.9}, "resistance_over_that_of_a_wall_that_scatters_every_electron_at_random": {"r²SCAN": 1.6, "PBEsol": 1.6, "LAK": 1.7}, "copper_by_the_same_methods": {"of": "the mean of six asymmetric high-angle grain boundaries", "specific_resistance_fOhm_m2": {"r²SCAN": 0.185, "PBEsol": 0.184, "LAK": 0.19}, "this_one's_over_that": {"r²SCAN": 20, "PBEsol": 20, "LAK": 20}}, "another_form_of_this_boundary": {"about": "In r²SCAN, the next form, as the relaxation's mesh ranked them.", "energy_J_m2": 1.74, "specific_resistance_fOhm_m2": 3.09}, "the_boundary": {"about": "In r²SCAN, against the perfect crystal with as many atoms. An atom is disturbed if its dozen or so nearest neighbours lie, as a root mean square, over 0.25 Å from their places on either side, where one of the wrong element counts as missing.", "repeat's_area_A2": 102.6, "excess_volume_A3_per_A2": 0.34, "disturbed_atoms_per_nm2": 39.0, "thickness_of_their_layer_A": 6.0, "change_in_pairs_within_2.94_A_per_nm2": {"Al–Al": 2.9, "Al–Ru": -16.6, "Ru–Ru": 4.9}, "shortest_distances_A": {"Al–Al": {"here": 2.41, "in_the_bulk": 2.7}, "Al–Ru": {"here": 2.31, "in_the_bulk": 2.51}, "Ru–Ru": {"here": 2.67, "in_the_bulk": 3.02}}, "roomiest_hole's_distance_to_its_atoms_A": {"here": 2.11, "in_the_bulk": 1.73}}, "structure": {"repeat_in_the_plane_A": [[9.7034, 0.0, 0.0], [0.9213, 10.5696, 0.0]], "lower_crystal": {"fills_the_heights_below_A": -0.121, "vectors_A": [[-4.391, 5.2848, 0.0], [-5.3124, -5.2848, 0.0], [1.4614, -2.3577, 1.3211]], "atoms_A": [["Al", 5.312, 5.285, 0.0], ["Al", -3.249, -1.796, -3.196], ["Al", 3.256, 3.584, -0.767], ["Ru", -1.12, -0.033, -2.399], ["Ru", 1.127, 1.822, -1.564]]}, "atoms_between_A": [["Al", 5.312, 5.285, 0.0], ["Al", 0.0, 0.0, 0.0], ["Ru", 2.738, 5.822, 0.237], ["Ru", 7.107, 0.535, 0.263], ["Al", 4.714, 1.236, 0.522], ["Al", 10.033, 6.518, 0.55], ["Al", 2.061, 1.696, 0.753], ["Al", 7.362, 6.983, 0.775], ["Ru", 9.362, 2.386, 1.074], ["Ru", 4.978, 7.67, 1.103], ["Al", 2.389, 8.216, 1.299], ["Al", 6.77, 2.929, 1.331], ["Ru", 4.203, 3.464, 1.554], ["Ru", 9.492, 8.751, 1.573], ["Al", 1.804, 4.156, 1.867], ["Al", 7.101, 9.425, 1.903], ["Al", 8.823, 4.636, 2.052], ["Al", 4.452, 9.921, 2.073], ["Ru", 1.134, 0.024, 2.379], ["Ru", 6.431, 5.326, 2.444], ["Al", 3.859, 5.843, 2.662], ["Al", 8.241, 0.571, 2.668], ["Ru", 1.261, 6.393, 2.865], ["Ru", 5.633, 1.106, 2.874], ["Al", 3.254, 1.805, 3.179], ["Al", 8.558, 7.084, 3.202], ["Al", 0.599, 2.246, 3.383], ["Al", 5.915, 7.547, 3.475], ["Ru", 3.507, 8.232, 3.687], ["Ru", 7.927, 2.995, 3.738], ["Al", 0.912, 8.79, 3.932], ["Al", 5.332, 3.511, 4.017], ["Ru", 2.755, 4.034, 4.18], ["Ru", 8.015, 9.316, 4.261], ["Al", 9.991, 4.692, 4.407], ["Al", 5.646, 10.025, 4.541], ["Al", 2.991, 10.465, 4.717], ["Al", 7.373, 5.233, 4.764], ["Ru", 9.42, 0.613, 5.049], ["Al", 6.742, 1.225, 5.119], ["Ru", 4.992, 5.873, 5.195], ["Al", 2.383, 6.423, 5.277], ["Ru", 9.517, 6.933, 5.509], ["Ru", 4.176, 1.691, 5.548], ["Al", 1.789, 2.309, 5.785], ["Al", 4.367, 8.16, 5.923], ["Al", 7.101, 7.626, 6.032], ["Al", 8.947, 2.8, 6.151], ["Ru", 2.015, 8.782, 6.311], ["Al", 9.279, 9.194, 6.503], ["Ru", 6.584, 3.551, 6.527], ["Ru", 1.262, 4.593, 6.621], ["Al", 3.792, 4.066, 6.643], ["Ru", 6.485, 9.898, 6.981], ["Al", 8.651, 5.273, 7.076], ["Al", 3.134, 0.055, 7.266], ["Ru", 7.726, 0.857, 7.341], ["Al", 0.497, 0.687, 7.597], ["Al", 5.822, 5.616, 7.626], ["Al", 5.244, 1.877, 7.766], ["Ru", 3.364, 6.481, 7.868], ["Al", 5.178, 8.202, 8.195], ["Ru", 2.463, 2.309, 8.24], ["Ru", 10.052, 7.148, 8.462], ["Al", 2.354, 8.72, 8.656], ["Ru", 9.098, 3.21, 8.783], ["Al", 1.483, 4.872, 8.9], ["Al", 9.088, 9.539, 9.108], ["Ru", 7.189, 7.818, 9.417], ["Al", 7.278, 1.61, 9.517], ["Al", 8.155, 5.537, 9.524], ["Ru", 6.164, 3.788, 9.64], ["Al", 6.204, 10.139, 9.667], ["Al", 5.164, 6.219, 10.091], ["Al", 4.188, 2.207, 10.092], ["Al", 2.278, 0.331, 10.221], ["Ru", 4.211, 8.56, 10.308], ["Ru", 3.324, 4.471, 10.433], ["Al", 1.351, 2.845, 10.533], ["Al", 2.284, 6.863, 10.598], ["Ru", 1.313, 9.25, 10.802], ["Al", 9.222, 0.982, 11.079], ["Ru", 10.08, 5.151, 11.084], ["Al", 9.107, 7.601, 11.194], ["Al", 8.145, 3.539, 11.243], ["Ru", 8.124, 10.086, 11.357], ["Ru", 7.164, 5.866, 11.752], ["Al", 6.174, 1.78, 11.85], ["Al", 6.242, 8.328, 11.883], ["Ru", 4.255, 0.231, 11.927], ["Al", 5.247, 4.291, 12.002], ["Ru", 4.257, 6.574, 12.434], ["Al", 3.269, 2.527, 12.491], ["Al", 3.238, 9.079, 12.597], ["Ru", 1.371, 0.929, 12.647], ["Al", 2.331, 5.018, 12.665], ["Ru", 1.331, 7.291, 13.03], ["Al", 0.386, 3.228, 13.094], ["Al", 10.055, 9.768, 13.2], ["Al", 9.103, 5.748, 13.334], ["Ru", 8.161, 1.651, 13.335], ["Ru", 8.127, 8.047, 13.649], ["Al", 7.185, 3.945, 13.788], ["Al", 7.124, 10.486, 13.822], ["Al", 6.2, 6.469, 13.985], ["Ru", 5.234, 2.375, 14.051], ["Ru", 5.212, 8.767, 14.294], ["Al", 3.307, 0.626, 14.469], ["Al", 4.26, 4.678, 14.48], ["Al", 3.269, 7.191, 14.634], ["Ru", 2.317, 3.088, 14.714], ["Ru", 2.29, 9.481, 14.964], ["Al", 0.388, 1.351, 15.132], ["Al", 1.346, 5.382, 15.138], ["Al", 10.064, 7.9, 15.256], ["Ru", 9.114, 3.807, 15.37], ["Ru", 9.081, 10.191, 15.606], ["Al", 7.185, 2.066, 15.811], ["Al", 8.137, 6.088, 15.813], ["Al", 7.149, 8.623, 15.89], ["Ru", 6.202, 4.518, 16.056], ["Ru", 5.246, 0.337, 16.269], ["Al", 5.224, 6.797, 16.459], ["Al", 4.267, 2.786, 16.495], ["Al", 4.24, 9.331, 16.534], ["Ru", 3.281, 5.237, 16.725]], "upper_crystal": {"fills_the_heights_above_A": 16.826, "vectors_A": [[-9.7034, 0.0, 0.0], [-0.9213, -10.5696, 0.0], [-2.9142, 0.717, 0.6584]], "atoms_A": [["Al", 3.311, -0.616, 23.08], ["Al", 3.273, 7.177, 14.589], ["Al", 3.302, 1.258, 21.039], ["Ru", 3.28, 5.24, 16.699], ["Ru", 3.295, 3.195, 18.928]]}}, "notes_on_the_results": {"doubts": ["In r²SCAN another form, within 0.02 J/m² of this one, resists 17% less."]}, "run_times": ["r²SCAN relaxation of the bulk, in our DFT code (5 atoms): 13 s on one H100.", "r²SCAN relaxation of the two strained crystals, in our DFT code (5 atoms): 1,036 s on 16 vCPUs (Intel Xeon 6975P-C).", "search for the boundary's low forms, on the learned potentials NEP89, PET-MAD-XS and PET-MAD, 5 runs: 5,624 to 5,673 s each on 32 vCPUs (AMD EPYC, Intel Xeon).", "anneals by molecular dynamics, and relaxations with a learned potential, and not DFT, 3 runs (225 to 250 atoms): 538 to 838 s each on one shared H100.", "r²SCAN relaxation of a form of the boundary, in our DFT code, 17 runs (225 to 250 atoms): 12 to 37 s each on one H100.", "r²SCAN single points of the grains' perfect crystals, in our DFT code, 2 runs (5 atoms): 6 to 14 s each on one H100.", "r²SCAN single point of the bicrystal, in our DFT code, 2 runs (250 atoms): 94 to 198 s each on one H100.", "PBEsol relaxation of the bulk, in our DFT code (5 atoms): 146 s on 16 vCPUs (Intel Xeon).", "PBEsol single point of the bicrystal, in our DFT code (250 atoms): 70 s on one H100.", "PBEsol single points of the grains' perfect crystals, in our DFT code (5 atoms): 11 s on one H100.", "RPBE relaxation of the bulk, in our DFT code (5 atoms): 137 s on 16 vCPUs (Intel Xeon).", "RPBE single point of the bicrystal, in our DFT code (250 atoms): 70 s on one H100.", "RPBE single points of the grains' perfect crystals, in our DFT code (5 atoms): 24 s on one H100.", "r²SCAN transmission in our DFT code, 2 runs (354 atoms): 181 to 196 s each on one H100.", "PBEsol transmission in our DFT code (354 atoms): 144 s on one H100.", "LAK transmission in our DFT code (354 atoms): 229 s on one H100."]}